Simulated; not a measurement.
{"formula": "Fr2S2", "space_group": "Immm", "property": "electric field gradients and quadrupole couplings", "method": {"name": "r²SCAN+rVV10", "program": "dft", "known_error": "In our tests on 74 crystals, 83 quadrupole couplings of various elements lay typically 10% from the measured ones, and within 25% four times in five, though small ones can be far off."}, "notes": ["The gradients are for atoms at rest. Vzz is the tensor's principal value of largest size. A coupling is the size of eQVzz/h, for the isotope's tabulated quadrupole moment Q (Stone, IAEA, INDC(NDS)-0833, 2021).", "We haven't compared a gradient at Fr with measurement, so the known error doesn't cover it.", "The values leave out spin–orbit coupling.", "The remaining notes are on the crystal's structure and ground state.", "Nearly all the compounds of Fr from which the hull is built are copies of like elements' compounds, so a missing competing phase is likelier than usual.", "The gap in r²SCAN+rVV10 is typically 20 to 30% too narrow, by our tests."], "caution": "The crystal's structure or ground state is in some doubt; see the notes after the results.", "values": {"sites": {"Fr": {"Vzz_1e21_V_per_m2": -8.85, "asymmetry": 0.52}, "S": {"Vzz_1e21_V_per_m2": 27.4, "asymmetry": 0.05, "Vzz_axis": "along b (towards a neighbouring S)", "isotope": "33S", "quadrupole_coupling_size_MHz": 46.0, "highest_NQR_line_MHz": 23.0}}}, "structure": {"cell": {"a": 5.124, "b": 7.603, "c": 8.94}, "sites": [["Fr", "4i", 0, 0, 0.2556], ["S", "4g", 0, 0.361, 0]], "relaxed_in": "r²SCAN+rVV10", "starting_structure": "a guess, made by putting other elements into another crystal's structure, with its cell estimated from like compounds, by learned potentials and a fit to DFT's volumes"}, "ground_state": {"method": "r²SCAN+rVV10", "program": "dft", "energy_above_hull_meV_per_atom": 9, "magnetic_order": "none"}, "notes_on_the_results": {"notes": ["By Löwdin's projections, S's p orbital along the axis of Vzz holds 1.08 electrons, and the two across it 1.89 each on average. These counts move charge from anions to cations, so they compare only between sites with like neighbours, and to about 0.03 electron. In our tests such counts followed large changes of a gradient, but not always those of about 10%.", "The remaining notes are on the crystal's structure and ground state.", "The crystal lies 9 meV per atom above another structure of this formula, one built by analogy with a form of NaS, in space group P6_3/mmc."]}, "run_times": {"this_property": ["r²SCAN+rVV10 single point with electric field gradients (4 atoms, 256 k-points): 24 s on 4 vCPUs (Intel Xeon).", "r²SCAN+rVV10 single point (4 atoms, 256 k-points): 42 s on 4 vCPUs (Intel Xeon).", "Together these used 4.4 vCPU-minutes."]}}